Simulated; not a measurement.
{"formula": "CuAu3", "space_group": "Pm-3m", "property": "vacancy", "of": {"defect": "Cu vacancy", "charge": 0}, "method": {"name": "r²SCAN supercell, relaxed in a fixed cell", "program": "dft", "known_error": "In 25 pure metals the vacancy's energy was 0.3 eV from the measured one on average and up to 1.1 eV off; no alloy or metallic compound was checked, and of magnetic compounds only two oxides, whose O vacancies were 0.3 and 0.9 eV too high."}, "notes": ["It is in a supercell of 48 atoms that repeats every 9.8 Å.", "In the compound the chemical potential of Cu is at most its element's, and wherever it is lower, the vacancy costs less by as much.", "The values leave out spin–orbit coupling.", "The remaining notes are on the crystal's structure and ground state.", "A real form can lie above another if it is made at high pressure or temperature. DFT can also misrank two forms, as r²SCAN puts rutile above anatase, and hcp Co above bcc."], "caution": "The crystal's structure or ground state is in some doubt; see the notes after the results.", "structure": {"cell": {"a": 4.01}, "sites": [["Cu", "1a", 0, 0, 0], ["Au", "3c", 0, 0.5, 0.5]], "relaxed_in": "r²SCAN", "starting_structure": "a measured one from the Crystallography Open Database"}, "values": {"formation_energy_with_its_atom_put_in_its_element_eV": 0.3, "the_same_with_no_atom_moved_eV": 0.31, "element_as": "fcc Cu (space group Fm-3m)", "change_of_net_moment_muB": 0.0}, "ground_state": {"method": "r²SCAN", "program": "dft", "energy_above_hull_meV_per_atom": 13, "magnetic_order": "none"}, "notes_on_the_results": {"notes": ["Relaxing moves the nearest atoms: 12 Au by 0.02 Å inwards on average.", "A learned potential (PET-OMat) gave DFT its first guess, and found no other low minimum by pushing the atoms around this vacancy.", "The remaining notes are on the crystal's structure and ground state.", "Another structure of this formula, one from Alexandria in space group P4/mmm, lies 10 meV per atom below the crystal."]}, "run_times": {"this_property": ["The learned potential PET-OMat, relaxations of a supercell with a vacancy (47 atoms, 1 defect position): 22 s on 16 vCPUs (AMD EPYC).", "r²SCAN relaxation in a fixed cell, 2 runs (3×3×3 k-mesh): 30 s (47 atoms, 2 steps) and 34 s (48 atoms, 4 steps) on 16 vCPUs (Intel Xeon).", "r²SCAN single point, 4 runs (47 atoms): from 29 s (3×3×3 k-mesh) to 2.1 min (192 k-points) on 16 vCPUs, summing to 4.2 min.", "r²SCAN single point, 2 runs (4 atoms): 5 s (324 k-points) and 17 s (2,304 k-points) on 4 vCPUs (AMD EPYC).", "Together these used 92 vCPU-minutes.", "Its runs, timed or not, include those on the perfect crystal, but not any shared ones behind its element's energy."]}}